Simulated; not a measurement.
{"formula": "TlBiS2", "space_group": "R-3m", "property": "relaxed structure and ground state", "method": {"name": "r²SCAN+D4", "program": "dft", "in_general": "The crystal is relaxed with density functional theory in a plane-wave PAW code, using r²SCAN+D4, with spin. That is r²SCAN, a meta-GGA functional, with the D4 correction for dispersion forces. DFT starts from a learned potential's guess (PET-MAD or PET-OMat) where that lies near the starting structure, and from the starting structure too where the guess goes far. A few collinear magnetic orders are tried wherever a moment survives, and the relaxation keeps the starting symmetry unless such an order lowers it. All this is at 0 K, for perfectly ordered crystals, without zero-point energy, spin–orbit coupling or a Hubbard U. D4 adds an attraction between pairs of atoms, whose strength goes by their elements, their numbers of neighbours and their estimated charges, and a term for triples. For many elements the pairs' strength can change abruptly with the number of neighbours, which put steps of up to 40 meV per atom in the energies of their measured crystals as we scaled the cells. Such steps turned up with Be, Na, Mg, K, Ca, Cr, Mn, Fe, Co, Ni, Rb, Sr, Tc, Ru, Pd, In, Sn, Cs, Ba, Eu, Re, Os, Tl and Pb, though seldom with some of them. Smaller ones, of up to about 7 meV per atom, also turned up with some of the other elements, most often Mo and W.", "caveats": ["Spin–orbit coupling, which is left out, may narrow or close this gap. In our tests on 266 insulators with bismuth, pooled over methods from PBE and r²SCAN to hybrids and G₀W₀, it took 0.45 eV off the gap in the median, and up to 1.7."]}, "notes": ["The dispersion term of r²SCAN+D4 can change abruptly with an atom's number of neighbours. As we scaled measured crystals' cells, this put steps of up to 13 meV per atom in the energies of some with Tl. We didn't check this crystal or its elements' references for such a step. One could make its cell and energy wrong."], "values": {"volume_Å3_per_atom": 27.15, "density_g_per_cm3": 7.3, "formation_energy_eV_per_atom": -0.514, "band_gap_eV": 0.73, "least_direct_gap_eV": 0.73, "magnetic_order": "none"}, "structure": {"cell": {"a": 4.108, "c": 22.288}, "sites": [["Tl", "3a", 0, 0, 0], ["Bi", "3b", 0, 0, 0.5], ["S", "6c", 0, 0, 0.2367]], "relaxed_in": "r²SCAN+D4", "starting_structure": "a measured one from the Crystallography Open Database", "before_relaxation": {"space_group": "R-3m", "cell": {"a": 4.104, "c": 21.872}, "sites": [["Tl", "3a", 0, 0, 0], ["Bi", "3b", 0, 0, 0.5], ["S", "6c", 0, 0, 0.2376]]}}, "measured": ["Measured at 295 K: a = 4.104 Å and c = 21.872 Å (Teske and Bensch, Acta Crystallographica E, 2006; COD 2209681). The relaxed volume is 2.1% larger. In the measured cell, the relaxed fractional coordinates put every atom within 0.02 Å of its measured place."], "notes_on_the_results": {"notes": ["Relaxed TlBiS₂: space group R-3m, 4 atoms in the primitive cell, 27.15 Å³ per atom, 7.30 g/cm³", "Neighbours: Tl has 6 S at 3.20 Å [TlS₆ octahedron, angles 80 to 100°]. Bi has 6 S at 2.84 Å [BiS₆ octahedron]. S has 3 Bi at 2.84 Å and 3 Tl at 3.20 Å.", "Formation energy: −0.514 eV per atom, from hcp Tl (space group P6_3/mmc), rhombohedral Bi (space group R-3m) and orthorhombic S₈ (space group Fddd).", "Magnetism: no moments survive from a start with parallel spins.", "Band gap (r²SCAN+D4): 0.73 eV, direct, at Γ. Spin–orbit coupling, which is left out, may narrow or close this gap. In our tests on 266 insulators with bismuth, pooled over methods from PBE and r²SCAN to hybrids and G₀W₀, it took 0.45 eV off the gap in the median, and up to 1.7."]}, "run_times": {"this_calculation": ["r²SCAN+D4 single point (4 atoms, 100 k-points, spin-polarised): 3 s on 4 vCPUs (AMD EPYC).", "r²SCAN+D4 relaxation, 2 runs (4 atoms): 5 s (196 k-points, 5 steps) and 5 s (392 k-points, 4 steps) on 4 vCPUs (AMD EPYC).", "r²SCAN+D4 single point with band energies, 2 runs (4 atoms, 242 k-points): 3 s (bands at 14 k-points) and 5 s (bands at 150 k-points) on 4 vCPUs (AMD EPYC).", "Together these used 84 vCPU-seconds."]}}